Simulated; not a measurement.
{"formula": "RbPb", "space_group": "I4_1/acd", "property": "spin–orbit splittings at the band edges", "method": {"name": "r²SCAN with spin–orbit coupling", "program": "dft", "known_error": "In our tests on 11 semiconductors with no atom heavier than tellurium, r²SCAN's split-off energies were typically 5% under the measured ones (in Carrier and Wei, arXiv:cond-mat/0403409), while its gaps are usually too narrow, and its spin splittings have had only one test against measurement (Sakano et al., arXiv:1205.3005)."}, "notes": ["The bands, and so the gap, were made self-consistent with spin–orbit coupling, with no atom moved.", "The crystal has an inversion, which with time reversal keeps every level twofold, so no band's spins are split.", "Coordinates of k are in the reciprocal axes of the conventional cell."], "caution": "The crystal's structure or ground state is in some doubt; see the notes after the results.", "structure": {"origin_choice": 2, "cell": {"a": 12.009, "c": 19.638}, "sites": [["Rb", "16e", 0.1363, 0, 0.25], ["Rb", "16f", 0.1215, 0.3715, 0.125], ["Pb", "32g", 0.062, 0.1365, 0.4313]], "relaxed_in": "r²SCAN", "starting_structure": "a measured one from the Crystallography Open Database"}, "values": {"r²SCAN_gap_without_the_coupling_eV": 0.74, "r²SCAN_gap_with_the_coupling_eV": 0.71, "valence_top_at": "Γ", "conduction_bottom_at": "near k = (0.46, 0.46, 0)", "valence_spin_splitting_meV": 0, "valence_spin_splitting_coefficient_α_eV_Å": 0, "conduction_spin_splitting_meV": 0, "conduction_spin_splitting_coefficient_α_eV_Å": 0}, "ground_state": {"method": "r²SCAN", "program": "dft", "energy_above_hull_meV_per_atom": 0, "magnetic_order": "none"}, "notes_on_the_results": {"notes": ["Without the coupling, neither edge is a threefold level that lies clear of the other bands, so no split-off energy is given.", "The remaining notes are on the crystal's structure and ground state.", "Spin–orbit coupling narrows the gap in r²SCAN little, if at all. In our tests on such compounds of Pb, Bi or Po, that gap was typically 20 to 30% narrower than HSE06's, which may itself be too wide."]}, "run_times": {"this_property": ["r²SCAN+SOC single point with band energies (32 atoms, 16 k-points, with a search for the band edges over many further k-points): 64 s on 16 vCPUs (AMD EPYC)."]}}